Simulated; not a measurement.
{"formula": "AgZnVO4", "space_group": "I-4", "property": "Seebeck coefficient against doping and temperature", "of": {"carriers": "holes"}, "method": {"name": "Boltzmann equation at a constant relaxation time, on r²SCAN's bands with spin–orbit coupling", "program": "The DFT code and BoltzTraP2 26.3.1", "known_error": "In our only tests with gaps over 1 eV in r²SCAN, on three oxides and TiCoSb, whose gaps reach 2.2 eV, it fell short of all 14 measured coefficients, typically by a third."}, "notes": ["BoltzTraP2 interpolated the bands from 161 k-points that symmetry leaves distinct, and misses further points near the edges by about 1 meV.", "Each mass is that of one parabolic band with as many holes and the same conductivity or Seebeck coefficient.", "The values without an axis are for grains of all orientations side by side.", "While one sign of carrier conducts, the coefficient depends on how the relaxation time changes with energy, and not on its length. The second set of values has scattering in proportion to the density of states, which in doped crystals missed measurements by more, nearly always falling short, and sometimes had the wrong sign.", "Doping only moves the Fermi level in the static crystal's bands, which is crude at 10²¹ per cm³. Phonon drag and polarons are left out, and whether the crystal can be so doped or so heated isn't calculated.", "The remaining notes are on the crystal's structure and ground state.", "r²SCAN puts Cu's and Ag's filled d levels too high, so such a compound's gap is typically 0.8 to 1.5 eV too narrow, and can close."], "caution": "Some of these results are doubtful; see the notes after them.", "structure": {"cell": {"a": 5.113, "c": 8.162}, "sites": [["Ag", "2a", 0, 0, 0], ["Zn", "2b", 0, 0, 0.5], ["V", "2c", 0, 0.5, 0.25], ["O", "8g", 0.1582, 0.2746, 0.3704]], "relaxed_in": "r²SCAN", "starting_structure": "a calculated one from the Alexandria database"}, "values": {"net_doping_per_cm3": [1e+18, 1e+19, 1e+20, 1e+21], "seebeck_coefficient_microvolt_per_K": {"300 K": [831, 633, 434, 236], "600 K": [870, 672, 473, 273], "900 K": [885, 687, 488, 288]}, "seebeck_coefficient_with_scattering_by_density_of_states_microvolt_per_K": {"300 K": [828, 630, 432, 241], "600 K": [910, 712, 513, 316], "900 K": [923, 725, 526, 326]}, "seebeck_coefficient_by_axis_microvolt_per_K": {"a": {"300 K": [828, 629, 431, 232], "600 K": [866, 668, 469, 269], "900 K": [883, 684, 486, 285]}, "c": {"300 K": [839, 640, 442, 244], "600 K": [877, 679, 480, 280], "900 K": [890, 691, 493, 292]}}, "conductivity_over_relaxation_time_1e18_per_ohm_m_s": {"300 K": [0.0037, 0.037, 0.37, 3.7], "600 K": [0.0035, 0.035, 0.35, 3.5], "900 K": [0.0033, 0.033, 0.33, 3.3]}, "conductivity_over_relaxation_time_by_axis_1e18_per_ohm_m_s": {"a": {"300 K": [0.0037, 0.037, 0.37, 3.7], "600 K": [0.0034, 0.034, 0.34, 3.4], "900 K": [0.0032, 0.032, 0.32, 3.1]}, "c": {"300 K": [0.0037, 0.037, 0.37, 3.8], "600 K": [0.0038, 0.038, 0.38, 3.8], "900 K": [0.0036, 0.036, 0.36, 3.6]}}, "fermi_level_below_the_valence_band_top_eV": {"300 K": [-0.19, -0.13, -0.07, 0.0], "600 K": [-0.42, -0.3, -0.18, -0.06], "900 K": [-0.66, -0.49, -0.31, -0.12]}, "conductivity_mass_in_electron_masses": {"300 K": [7.6, 7.6, 7.6, 7.5], "600 K": [8.0, 8.0, 8.0, 8.0], "900 K": [8.5, 8.5, 8.5, 8.6]}, "seebeck_mass_in_electron_masses": {"300 K": [14, 14, 14, 13], "600 K": [9.2, 9.2, 9.2, 8.8], "900 K": [6.9, 6.9, 6.9, 6.6]}, "highest_power_factor_over_relaxation_time_1e10_W_per_m_K2_s": {"300 K": 21, "600 K": 26, "900 K": 27}, "doping_at_that_power_factor_per_cm3": {"300 K": 1e+21, "600 K": 1e+21, "900 K": 1e+21}, "seebeck_coefficient_at_that_power_factor_microvolt_per_K": {"300 K": 236, "600 K": 273, "900 K": 288}, "gap_of_these_bands_eV": 2.42}, "ground_state": {"method": "r²SCAN", "program": "dft", "energy_above_hull_meV_per_atom": 19, "magnetic_order": "none"}, "notes_on_the_results": {"notes": ["The holes are so heavy that they may hop rather than move in bands, which the calculation assumes.", "The bands have a gap of 2.42 eV, against a gap of 2.49 eV without spin–orbit coupling.", "Within 0.3 eV of their top, the valence bands have maxima at the zone-boundary point k = (0.5, 0.5, 0.5) (one valley, in one spin–orbit branch), at the zone-boundary point k = (0.5, 0.5, 0) (2 valleys, in one spin–orbit branch, 0.04 eV lower) and at the zone-boundary point k = (0, 0, 1) (one valley, in one spin–orbit branch, 0.29 eV lower). Here k is in the reciprocal axes of the conventional cell. Valleys with a barrier of under 15 meV between them count as one. Where the coupling parts the spins, a valley that is named for a point may lie beside it.", "The highest power factor is sought among the dopings of 10¹⁷ to 10²¹ per cm³ that give the coefficient the carriers' own sign, and leave the Fermi level within 0.5 eV of the gap. At 300, 600 and 900 K it is still rising at one of those limits."]}, "run_times": {"this_property": ["r²SCAN+SOC single point with band energies, 2 runs (7 atoms, 5×5×5 k-mesh): 16 s (bands at 61 k-points) and 30 s (bands at 140 k-points) on 16 vCPUs (Intel Xeon).", "BoltzTraP2, band interpolation and Boltzmann transport (7 atoms, 16 bands, 161 irreducible k-points): 11 s on 4 vCPUs (Intel Xeon).", "BoltzTraP2, band interpolation and search for valleys (7 atoms, 16 bands, 161 irreducible k-points): 3 s on 4 vCPUs (Intel Xeon).", "Together these used 13 vCPU-minutes."]}}